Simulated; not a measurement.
{"formula": "Cr2N", "space_group": "P-31m", "property": "dilute substitutional solute", "of": {"solute": "Co"}, "method": {"name": "r²SCAN supercell, relaxed in a fixed cell and corrected for its strain", "program": "dft", "known_error": "In pure non-magnetic metals, plain r²SCAN missed 22 measured heats of solution by 0.13 eV on average and up to 0.5, 32 changes of volume by 0.6 Å³ and up to 3.8, with transition metals' the worst, and 18 bindings with a vacancy by 0.07 eV and up to 0.2, and all three heats at saturation were 0.3 to 0.7 eV too high; no compound was checked; no magnet was checked in this functional."}, "notes": ["One atom of Co took the place of one of Cr or N in an antiferromagnetic supercell of 72 atoms that repeats every 9.7 Å, and the atoms were relaxed in the fixed cell. Each of four unlike sites was calculated.", "An element's sites are numbered in the order in which the structure lists them.", "The remaining notes are on the crystal's structure and ground state.", "A real form can lie above another if it is made at high pressure or temperature. DFT can also misrank two forms, as r²SCAN puts rutile above anatase, and hcp Co above bcc.", "r²SCAN can give a metal moments that are too large, or that the real one lacks, and can choose the wrong order.", "r²SCAN puts the magnetic metals Cr, Fe and Co too low in energy beside many of their compounds, so this crystal's energy above the hull may be too high."], "caution": "The crystal's structure or ground state is in some doubt; see the notes after the results.", "values": {"replaces": "Cr", "heat_of_solution_from_its_element_eV": 0.84, "chemical_potential_of_the_replaced_atom_for_that_heat_from_its_element_eV": 0.0, "heat_of_solution_at_saturation_eV": 0.84, "change_of_volume_Å3_per_solute_atom": -0.6, "solute_moment_μB": 1.5}, "structure": {"cell": {"a": 4.852, "c": 4.534}, "sites": [["Cr", "6k", 0.3353, 0, 0.2454], ["N", "1a", 0, 0, 0], ["N", "2d", "1/3", "2/3", 0.5]], "relaxed_in": "r²SCAN", "starting_structure": "a measured one from the Crystallography Open Database"}, "ground_state": {"method": "r²SCAN", "program": "dft", "energy_above_hull_meV_per_atom": 138, "magnetic_order": "antiferromagnetic"}, "notes_on_the_results": {"notes": ["Its heat of solution on Cr is 0.84 eV, counted from ferromagnetic fcc Co (space group Fm-3m, lower in r²SCAN than its usual form). By these energies the host lies above a mixture of other phases, and so can't grow in equilibrium. The conditions that those would set stand in for its growth, with a chemical potential, counted from the element at 0 K, of 0.00 eV for Cr. The heat would be 1.01 eV on Cr, 2.93 eV on N1 and 3.43 eV on N2. None of the compounds of Co that were calculated would form first in that growth, so the heat at saturation is the same. The higher the heat at saturation, the less dissolves. The host lies 138 meV per atom above its competing phases of other formulas, and is taken as level with them for the chemical potentials, which is a convention: setting them by the host and some of those phases could move a heat by many times that much. r²SCAN puts the magnetic metal Co too low in energy beside many of its compounds, so a heat that is counted from it may be some tenths of an eV too high, above all where the solute loses its moment.", "With the Co on Cr, relaxing moves the nearest atoms: 3 N by 0.01 Å inwards. The Co ends 0.22 Å off the site, and as nearest neighbours has 3 N at 1.99 Å. By the cell's stress and the host's bulk modulus, each atom of Co would shrink the crystal by 0.6 Å³, or 6% of a mean atom's volume. The Co has a moment of 1.47 μB. A real solute's may fluctuate or be screened, which this calculation can't show, and its size and heat depend on it. The cell has a net moment of 0.56 μB, against the solute's.", "On Cr the Co would change the volume by +0.0 Å³, has a moment of 1.65 μB, and has 3 N at 1.96 to 2.07 Å. On N1 it would change the volume by +9.8 Å³, ends 0.87 Å off the site, has a moment of 0.27 μB, and has 3 Cr at 2.04 to 2.09 Å. On N2 it would change the volume by +10.9 Å³, ends 0.67 Å off the site, has a moment of 0.54 μB, and has 6 Cr at 2.10 to 2.49 Å.", "No site between the atoms was calculated. Each cell was relaxed again after the Co had been pushed 0.3 Å off its place, so that no symmetry could hold it. That lowered the cell's energy by 0.45 eV for the lone Co on N1, and the results above are for that form. A lower form may still have been missed. Zero-point motion and the entropy of vibrations are left out.", "The remaining notes are on the crystal's structure and ground state.", "Another structure of this formula, one built by analogy with a form of Mn₂N, in space group Pbcn, lies 11 meV per atom below the crystal.", "In its magnetic order, a distortion strains the crystal by up to 1.1% and shifts atoms by up to 0.08 Å, which is averaged out in the structure that is given."]}, "run_times": {"this_property": ["Choice of a supercell: 2 s on 16 vCPUs (AMD EPYC).", "r²SCAN single point (18 atoms, 768 k-points, spin-polarised): 31 s on 16 vCPUs (AMD EPYC).", "r²SCAN single point, 17 runs (spin-polarised): from 37 s (72 atoms, 3×3×3 k-mesh) to 13 min (72 atoms, 192 k-points) on 16 vCPUs (AMD EPYC), summing to 62 min.", "r²SCAN relaxation in a fixed cell, 13 runs (72 atoms, 3×3×3 k-mesh, spin-polarised): from 60 s (6 steps) to 12 min (16 steps) on 16 vCPUs (AMD EPYC), summing to 54 min.", "Together these used 31 vCPU-hours.", "Its runs, timed or not, include those on the perfect crystal, but not any shared ones behind its elements' energies and its competing phases."]}}